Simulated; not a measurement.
{"formula": "Fr4ICl3", "space_group": "Cmmm", "property": "spin–orbit splittings at the band edges", "method": {"name": "r²SCAN with spin–orbit coupling", "program": "dft", "known_error": "In our tests on 11 semiconductors with no atom heavier than tellurium, r²SCAN's split-off energies were typically 5% under the measured ones (in Carrier and Wei, arXiv:cond-mat/0403409), while its gaps are usually too narrow, and its spin splittings have had only one test against measurement (Sakano et al., arXiv:1205.3005)."}, "notes": ["The bands, and so the gap, were made self-consistent with spin–orbit coupling, with no atom moved.", "The crystal has an inversion, which with time reversal keeps every level twofold, so no band's spins are split.", "The remaining notes are on the crystal's structure and ground state.", "Nearly all the compounds of Fr from which the hull is built are copies of like elements' compounds, so a missing competing phase is likelier than usual.", "The gap of a halide in r²SCAN+rVV10 is typically 25 to 35% too narrow, by our tests.", "With spin–orbit coupling a gap in r²SCAN+rVV10 is usually too narrow, so it needn't be nearer the real one than the gap without."], "values": {"r²SCAN_gap_without_the_coupling_eV": 4.29, "r²SCAN_gap_with_the_coupling_eV": 4.02, "valence_top_at": "Γ", "conduction_bottom_at": "Γ", "valence_spin_splitting_meV": 0, "valence_spin_splitting_coefficient_α_eV_Å": 0, "conduction_spin_splitting_meV": 0, "conduction_spin_splitting_coefficient_α_eV_Å": 0}, "structure": {"cell": {"a": 10.275, "b": 14.539, "c": 5.137}, "sites": [["Fr", "4g", 0.229, 0, 0], ["Fr", "4j", 0, 0.2401, 0.5], ["I", "2c", 0.5, 0, 0.5], ["Cl", "2d", 0, 0, 0.5], ["Cl", "4e", 0.25, 0.25, 0]], "relaxed_in": "r²SCAN+rVV10", "starting_structure": "a guess, made by putting other elements into another crystal's structure, with its cell estimated from like compounds, by learned potentials and a fit to DFT's volumes"}, "ground_state": {"method": "r²SCAN+rVV10", "program": "dft", "energy_above_hull_meV_per_atom": 68, "magnetic_order": "none"}, "notes_on_the_results": {"notes": ["Without the coupling, the valence edge at Γ has three levels within 176 meV. With it, the second pair of levels there lies 192 meV lower than the first, and the third 681 meV lower. The closest fit to one threefold level has a split-off energy of 571 meV. That doesn't count as a value, since without the coupling another level lies 441 meV lower, and the coupling here may be strong enough to mingle the two.", "Without the coupling, the conduction edge isn't a threefold level that lies clear of the other bands, so it gets no split-off energy."]}, "run_times": {"this_property": ["r²SCAN single point, 2 runs (8 atoms): 16 s (32 k-points) and 29 s (120 k-points) on 4 vCPUs (Intel Xeon).", "r²SCAN single point with band energies, 2 runs (8 atoms, 32 k-points): 16 s (bands at 4 k-points) and 32 s (bands at 33 k-points) on 4 vCPUs (Intel Xeon).", "r²SCAN+SOC single point with band energies (8 atoms, 32 k-points, with a search for the band edges over many further k-points): 2.8 min on 16 vCPUs (Intel Xeon).", "Together these used 51 vCPU-minutes."]}}